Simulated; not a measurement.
{"formula": "PdTi2S6", "space_group": "P-1", "property": "phonon spectrum", "method": {"name": "harmonic phonons by finite displacements in r²SCAN+rVV10", "program": "The DFT code for the forces and phonopy 4.13 for the interpolation, with our own scripts for the force constants and sums", "known_error": "In our tests of r²SCAN on insulators without moments, the highest optical frequency at Γ, without any longitudinal shift, was typically 1.3% from the measured one (91 crystals) and the entropy at 298 K 1.2% (62), with nine in ten within about 6 and 4%, but one soft polar mode was 30% too low."}, "notes": ["The force constants are from frozen waves at 8 distinct wavevectors, on a superlattice that is at least 6 Å across.", "The LO–TO splitting is from Born charges and ε∞ found by perturbation theory with r²SCAN.", "The sums over the modes are given whether or not the crystal survives to each temperature, and leave out anharmonicity and thermal expansion.", "An instability between the calculated wavevectors could be missed, as could a weak one to a uniform strain.", "The Debye temperature is that of a Debye spectrum with the same mean frequency, and can lie far from the usual one, which rests on the sound waves.", "The dispersion's lines are in the reciprocal axes of the conventional cell, and run from Γ up to the wave that doubles the primitive cell. A point with * is interpolated, which is least sure for the lowest branches, and can make a real mode imaginary. At ζ = 0 the longitudinal modes have their shift for that direction. On a superlattice under 10 Å across, a low mode with * can be off by half or more, as one was in our test of HfVGe. Here the interpolation may well make the lowest modes too soft.", "Wavevectors q are in the reciprocal axes of the conventional cell."], "caution": "Some of these results are doubtful; see the notes after them.", "values": {"has_imaginary_modes": false, "highest_frequency_cm-1": 477, "optical_frequencies_at_gamma_cm-1": [82, 85, 91, 115, 147, 161, 170, 178, 182, 196, 234, 250, 272, 279, 290, 299, 303, 325, 346, 385, 387, 390, 402, 477], "frequencies_at_zone_boundary_cm-1": {"q = (0, 1/2, 1/2)": [32, 41, 58, 63, 92, 111, 117, 129, 148, 160, 167, 183, 202, 243, 248, 274, 282, 289, 304, 313, 326, 343, 385, 390, 394, 404, 477], "q = (0, 0, 1/2)": [32, 46, 48, 54, 84, 106, 122, 141, 148, 165, 177, 178, 200, 242, 243, 275, 283, 287, 308, 310, 337, 350, 385, 390, 395, 403, 477], "q = (0, 1/2, 0)": [39, 45, 55, 75, 83, 92, 101, 147, 149, 172, 174, 182, 199, 235, 255, 272, 277, 294, 299, 304, 323, 343, 387, 390, 393, 402, 477], "q = (1/2, 0, 0)": [77, 88, 96, 137, 160, 168, 178, 202, 224, 241, 248, 252, 272, 277, 279, 291, 296, 309, 312, 318, 322, 333, 335, 337, 389, 405, 470], "q = (1/2, 1/2, 0)": [80, 91, 98, 136, 158, 168, 176, 204, 226, 237, 247, 255, 269, 276, 277, 293, 296, 307, 313, 316, 325, 333, 334, 337, 388, 401, 471], "q = (1/2, 0, 1/2)": [89, 93, 96, 137, 163, 165, 178, 201, 223, 239, 245, 255, 274, 277, 281, 291, 293, 300, 318, 320, 321, 327, 332, 342, 396, 397, 469], "q = (1/2, 1/2, 1/2)": [91, 94, 98, 136, 161, 165, 180, 198, 226, 238, 242, 253, 274, 275, 278, 292, 292, 302, 314, 323, 324, 328, 335, 340, 394, 394, 470]}, "dispersion_cm-1": {"(ζ, 0, 0)": {"ζ = 0": [0, 0, 0, 82, 85, 93, 115, 150, 161, 170, 178, 182, 200, 234, 272, 279, 290, 292, 300, 325, 346, 352, 385, 387, 390, 402, 477], "ζ = 1/4*": [50, 65, 84, 95, 125, 148, 165, 178, 198, 204, 224, 245, 250, 260, 271, 283, 294, 298, 305, 321, 327, 350, 356, 365, 384, 398, 473], "ζ = 1/2": [77, 88, 96, 137, 160, 168, 178, 202, 224, 241, 248, 252, 272, 277, 279, 291, 296, 309, 312, 318, 322, 333, 335, 337, 389, 405, 470]}, "(0, ζ, 0)": {"ζ = 0": [0, 0, 0, 82, 87, 92, 115, 149, 161, 170, 178, 182, 196, 234, 250, 272, 279, 290, 299, 303, 326, 346, 385, 387, 396, 402, 477], "ζ = 1/4*": [26, 31, 38, 78, 85, 92, 109, 149, 153, 172, 178, 180, 198, 235, 253, 272, 278, 292, 299, 304, 324, 345, 386, 387, 395, 402, 477], "ζ = 1/2": [39, 45, 55, 75, 83, 92, 101, 147, 149, 172, 174, 182, 199, 235, 255, 272, 277, 294, 299, 304, 323, 343, 387, 390, 393, 402, 477]}, "(0, 0, ζ)": {"ζ = 0": [0, 0, 0, 82, 86, 91, 115, 149, 161, 172, 178, 182, 197, 234, 250, 272, 279, 290, 300, 315, 340, 346, 385, 390, 395, 402, 477], "ζ = 1/4*": [18, 24, 51, 67, 71, 101, 128, 146, 150, 169, 175, 183, 198, 237, 247, 274, 281, 288, 304, 313, 338, 348, 385, 391, 395, 402, 477], "ζ = 1/2": [32, 46, 48, 54, 84, 106, 122, 141, 148, 165, 177, 178, 200, 242, 243, 275, 283, 287, 308, 310, 337, 350, 385, 390, 395, 403, 477]}}, "density_of_states": {"bin_width_cm-1": 25, "percent_of_modes": [0, 2, 4, 8, 3, 5, 7, 6, 4, 7, 8, 11, 10, 9, 2, 9, 1, 0, 2, 1]}, "mean_frequency_cm-1": 247, "mean_frequency_by_element_cm-1": {"Pd": 146, "Ti": 250, "S": 262}, "debye_temperature_of_the_mean_frequency_K": 473, "widest_gap_cm-1": 64, "branch_groups": [{"branches": 26, "range_cm-1": [0, 405], "kinetic_energy_percent": {"S": 66, "Ti": 23, "Pd": 12}}, {"branches": 1, "range_cm-1": [469, 477], "kinetic_energy_percent": {"S": 97}}], "zero_point_energy_meV_per_atom": 45.9, "vibrational_free_energy_meV_per_atom": {"50 K": 46, "100 K": 43, "200 K": 30, "298 K": 8, "600 K": -100, "1000 K": -302}, "vibrational_entropy_J_per_K_mol_atoms": {"50 K": 2.2, "100 K": 7.1, "200 K": 17.5, "298 K": 25.7, "600 K": 41.9, "1000 K": 54.4}, "isochoric_heat_capacity_J_per_K_mol_atoms": {"50 K": 4.1, "100 K": 10.8, "200 K": 18.9, "298 K": 21.8, "600 K": 24.1, "1000 K": 24.6}, "isochoric_specific_heat_at_298_K_J_per_g_K": 0.498, "mean_on_site_force_constant_N_per_m": {"Pd": 196, "Ti": 208, "S": 150}, "rms_displacement_along_one_axis_at_298_K_Å": null, "rms_displacement_along_one_axis_at_0_K_Å": null, "rms_displacement_by_axis_at_298_K_Å": null}, "structure": {"cell": {"a": 3.252, "b": 5.92, "c": 9.701, "alpha": 101.96, "beta": 97.04, "gamma": 104.46}, "sites": [["Pd", "1a", 0, 0, 0], ["Ti", "2i", 0.434, 0.0582, 0.7274], ["S", "2i", 0.0368, 0.8335, 0.4494], ["S", "2i", 0.1082, 0.3062, 0.8809], ["S", "2i", 0.1766, 0.2362, 0.2373]], "relaxed_in": "r²SCAN+rVV10", "starting_structure": "a calculated one from the Alexandria database"}, "ground_state": {"method": "r²SCAN+rVV10", "program": "dft", "energy_above_hull_meV_per_atom": 121, "magnetic_order": "none"}, "notes_on_the_results": {"notes": ["No mode is imaginary at the wavevectors that were calculated. Between them the interpolation dips to 7i cm⁻¹ in a few modes, which is probably its own error.", "The optical frequencies at Γ are without the shift of the longitudinal modes, which takes none above the highest.", "The zone's boundary is listed only where a wave doubles the cell. The softest mode there has 68% of its kinetic energy on S and 32% on Ti. S moves furthest.", "The displacements are unsettled and may be far off, and the sums at 50 to 200 K are less sure than the rest, since they rest on the longest waves, which the interpolation makes too soft.", "The remaining notes are on the crystal's structure and ground state.", "At its size, the gap in r²SCAN+rVV10 is typically 20 to 40% too narrow, by our tests, and can be under half the real one."]}, "run_times": {"this_property": ["r²SCAN+rVV10 single point, 136 runs: from 12 s (9 atoms, 320 k-points) to 75 s (18 atoms, 160 k-points) on 16 vCPUs, summing to 80 min.", "r²SCAN DFPT permittivity and Born charges with their ground state (9 atoms, 240 k-points, further k-points of its own for the field's response): 1.8 min on 16 vCPUs (Intel Xeon).", "phonopy, phonon spectrum and thermal properties from given force constants (9 atoms): 3 s on 4 vCPUs (AMD EPYC).", "phonopy, phonon density of states from given force constants (9 atoms): 2 s on 4 vCPUs (AMD EPYC).", "phonopy, phonon dispersion from given force constants (9 atoms): 1 s on 4 vCPUs (AMD EPYC).", "Together these used 22 vCPU-hours."]}}